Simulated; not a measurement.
{"formula": "C14H13BrF4N2O", "space_group": "P-1", "property": "spin–orbit splittings at the band edges", "method": {"name": "r²SCAN with spin–orbit coupling", "program": "dft", "known_error": "In our tests on 11 semiconductors with no atom heavier than tellurium, r²SCAN's split-off energies were typically 5% under the measured ones (in Carrier and Wei, arXiv:cond-mat/0403409), while its gaps are usually too narrow, and its spin splittings have had only one test against measurement (Sakano et al., arXiv:1205.3005)."}, "notes": ["The bands, and so the gap, were made self-consistent with spin–orbit coupling, with no atom moved.", "The crystal has an inversion, which with time reversal keeps every level twofold, so no band's spins are split.", "Coordinates of k are in the reciprocal axes of the conventional cell.", "The remaining notes are on the crystal's structure and ground state.", "In a crystal of molecules, the gap in r²SCAN+rVV10 was typically 35 to 45% narrower than by G₀W₀ in our tests."], "structure": {"cell": {"a": 4.481, "b": 11.971, "c": 13.24, "alpha": 81.87, "beta": 82.57, "gamma": 88.81}, "sites": [["C", "2i", 0.0404, 0.3647, 0.2673], ["C", "2i", 0.0524, 0.656, 0.824], ["C", "2i", 0.0685, 0.697, 0.6378], ["C", "2i", 0.1144, 0.0794, 0.636], ["C", "2i", 0.09, 0.9669, 0.1386], ["C", "2i", 0.1077, 0.8468, 0.3111], ["C", "2i", 0.2126, 0.8707, 0.2057], ["C", "2i", 0.2396, 0.3549, 0.8343], ["C", "2i", 0.2586, 0.7408, 0.8254], ["C", "2i", 0.2776, 0.7811, 0.6404], ["C", "2i", 0.3701, 0.8021, 0.7317], ["C", "2i", 0.4211, 0.6901, 0.3238], ["C", "2i", 0.4775, 0.4087, 0.607], ["C", "2i", 0.4701, 0.2841, 0.7808], ["H", "2i", -0.0197, 1.0047, 0.3605], ["H", "2i", 0.0504, 0.3757, 0.7908], ["H", "2i", 0.1326, 0.0548, 0.8787], ["H", "2i", 0.0643, 0.0429, 0.1755], ["H", "2i", 0.079, 0.7155, 0.4847], ["H", "2i", 0.1739, 0.1144, 0.5558], ["H", "2i", 0.1552, 0.3108, 0.9098], ["H", "2i", 0.2375, 0.9851, 0.0663], ["H", "2i", 0.2979, 0.456, 0.6453], ["H", "2i", 0.3192, 0.0685, 0.6731], ["H", "2i", 0.3384, 0.4346, 0.845], ["H", "2i", 0.3343, 0.5339, 0.4211], ["H", "2i", 0.3989, 0.3804, 0.5402], ["O", "2i", 0.0322, 0.3257, 0.4471], ["N", "2i", 0.2126, 0.7566, 0.3672], ["N", "2i", 0.4224, 0.8055, 0.1624], ["Br", "2i", 0.3704, 0.774, 0.9499], ["F", "2i", 0.0596, 0.4078, 0.0891], ["F", "2i", 0.2429, 0.4463, 0.2648], ["F", "2i", 0.3865, 0.8448, 0.5521], ["F", "2i", 0.4294, 0.1154, 0.2723]], "relaxed_in": "r²SCAN+rVV10", "starting_structure": "a measured one from the Crystallography Open Database"}, "values": {"r²SCAN_gap_without_the_coupling_eV": 3.13, "r²SCAN_gap_with_the_coupling_eV": 3.12, "valence_top_at": "zone-boundary point k = (0.5, 0.5, 0)", "conduction_bottom_at": "zone-boundary point k = (0.5, 0, 0.5)", "valence_spin_splitting_meV": 0, "valence_spin_splitting_coefficient_α_eV_Å": 0, "conduction_spin_splitting_meV": 0, "conduction_spin_splitting_coefficient_α_eV_Å": 0}, "ground_state": {"method": "r²SCAN+rVV10", "program": "dft", "energy_above_hull_meV_per_atom": 331, "magnetic_order": "none"}, "notes_on_the_results": {"notes": ["Without the coupling, neither edge is a threefold level that lies clear of the other bands, so no split-off energy is given."]}, "run_times": {"this_property": ["r²SCAN single point, 2 runs (70 atoms): 12 s (16 k-points) and 18 s (72 k-points) on 16 vCPUs.", "r²SCAN single point with band energies, 2 runs (70 atoms, 16 k-points): 17 s (bands at 45 k-points) and 39 s (bands at 96 k-points) on 16 vCPUs.", "r²SCAN+SOC single point with band energies (70 atoms, 16 k-points, with a search for the band edges over many further k-points): 45 s on 16 vCPUs (AMD EPYC).", "Together these used 35 vCPU-minutes."]}}